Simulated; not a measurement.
{"formula": "La6IrAu2", "space_group": "P2_1/c", "property": "Mössbauer parameters", "of": {"nucleus": "197Au"}, "method": {"name": "r²SCAN", "program": "dft", "known_error": "Those of linear gold(I) were 11 to 38% too small, and those of square-planar gold(III) up to 1.9 mm/s off, most of all where the measured one is near zero. These runs use the DFT code's usual PAW data, as the ground state did."}, "notes": ["The hyperfine field rests on the calculated magnetic order, leaves out its orbital and dipolar parts, which can be as large, and isn't given as a value. It has hardly been tested at this nucleus, and may be several times off.", "Spin–orbit coupling is left out, which can move the gradients at and beside Ir and Au. In our tests it moved some heavy elements' by next to nothing, and Bi's in Bi₂Se₃ by over half.", "The gradients are those of the magnetic state, whose order, uneven filling of the orbitals or slight distortion can give a site a gradient or an asymmetry that the structure's symmetry forbids.", "Where the asymmetry is near 1, the signs and Vzz's axis say little.", "The line was fitted to shifts from −1.47 to +2.45 mm/s, so one outside that range may be further off."], "caution": "The crystal's structure or ground state is in some doubt; see the notes after the results.", "structure": {"cell": {"a": 7.16, "b": 7.623, "c": 12.49, "beta": 120.28}, "sites": [["La", "4e", 0.1063, 0.0383, 0.2538], ["La", "4e", 0.2468, 0.6834, 0.0712], ["La", "4e", 0.3738, 0.1933, 0.0634], ["Ir", "2a", 0, 0, 0], ["Au", "4e", 0.325, 0.1032, 0.7734]], "relaxed_in": "r²SCAN", "starting_structure": "a calculated one from the Alexandria database"}, "values": {"sites": {"Au": {"isomer_shift_mm_per_s": null, "quadrupole_splitting_mm_per_s": -1.68, "Vzz_1e21_V_per_m2": -14.2, "asymmetry": 0.85, "Vzz_axis": "at 81° to its shortest bond (to La)", "contact_hyperfine_field_T": null}}}, "ground_state": {"method": "r²SCAN", "program": "dft", "energy_above_hull_meV_per_atom": 41, "magnetic_order": "ferromagnetic", "kind_of_order_is_decided_in_this_method": false}, "notes_on_the_results": {"notes": ["The parameters are for atoms at rest. Velocities are for the γ ray of 77.3 keV. The splitting has the sign of eQVzz, for the ground level's tabulated quadrupole moment Q of +547 mb (Stone, IAEA, INDC(NDS)-0833, 2021).", "At Au the isomer shift comes out as +7.69 mm/s.", "At Au the calculation gives a contact hyperfine field of +12.4 T, counted as positive along the crystal's net spin moment.", "The isomer shift is against a source in Pt, from the density at the nucleus by a straight line that is fitted to the measured shifts of 12 sites. It misses those by nearly a fifth of their range, so the shift isn't given as a value.", "The remaining notes are on the crystal's structure and ground state.", "The magnetic order is undecided, since a rougher run with opposed spins, which are slight within the atomic spheres, ended near or below parallel spins and wasn't followed up. DFT often gives a metal weak moments that the real one lacks, so this one's may not be real."]}, "run_times": {"this_property": ["r²SCAN single point with electric field gradients (18 atoms, 336 k-points, spin-polarised): 20 min on 16 vCPUs (Intel Xeon).", "r²SCAN single point with electric field gradients on a coarser k-mesh as a check (18 atoms, 168 k-points, spin-polarised): 4.3 min on 16 vCPUs (Intel Xeon).", "Together these used 6.4 vCPU-hours."]}}